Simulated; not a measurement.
{"material": "amorphous B₄₅N₂₉H₂₆ at 2.031 g/cm³", "nominal_atomic_percent": {"B": 45.0, "H": 26.0, "N": 29.0}, "how_its_cells_were_made": "Learned potentials (NEPs) cooled 6 melts of about 121 atoms (starting temperature 3100 to 3800 K) at 6.9 to 32 K/ps, at the stated density. Of several coolings of each, the amorphous one of lowest energy was annealed by the learned potential PET-MAD. The amorphous ones were 4 from NEP89. VASP, in r²SCAN+rVV10 without spin, then relaxed each glass's atoms at 0 K. Springs hindered gas molecules from forming while it was hot, and where there is Si they also hinder any O from bonding to C or H. The density is an input. So fast a quench leaves far more dangling bonds than a real film has, and the composition may really crystallise or unmix.", "cell": "Number 3 of 4. One cell's values scatter about the glass's.", "atoms_in_the_cell": {"B": 55, "H": 32, "N": 35}, "structure": {"method": "A learned potential's quench, last relaxed in r²SCAN+rVV10 by our DFT code.", "cubic_cell_side_angstrom": 9.702, "positions_angstrom": {"B": [[7.12, 7.55, 0.04], [2.92, 4.79, 3.03], [5.97, 2.74, 1.37], [1.2, 0.77, 3.49], [4.3, 1.62, 5.25], [2.41, 6.34, 7.93], [2.52, 9.0, 5.71], [7.09, 1.57, 1.94], [0.49, 9.64, 8.87], [6.88, 3.96, 0.65], [8.7, 5.6, 0.5], [7.56, 5.41, 4.9], [5.23, 5.17, 3.85], [5.79, 8.13, 6.33], [1.17, 5.03, 0.51], [9.4, 0.78, 1.29], [0.76, 6.78, 6.05], [4.17, 3.26, 1.19], [5.88, 4.96, 9.38], [2.92, 7.3, 9.3], [3.62, 6.32, 6.63], [0.7, 5.34, 4.05], [0.15, 1.88, 7.31], [9.56, 4.3, 8.12], [5.83, 6.69, 9.15], [4.21, 4.69, 0.01], [8.16, 7.35, 6.23], [0.78, 2.41, 9.6], [6.13, 1.76, 7.01], [6.53, 7.26, 3.52], [3.59, 0.62, 2.84], [2.56, 8.39, 3.35], [9.18, 8.06, 0.77], [7.68, 5.61, 6.83], [5.43, 4.38, 1.27], [3.04, 6.56, 5.0], [4.11, 6.53, 0.58], [6.25, 5.5, 7.82], [4.54, 7.74, 9.0], [4.25, 6.92, 2.35], [5.02, 4.19, 8.17], [0.34, 6.92, 8.56], [1.64, 3.27, 2.44], [9.05, 3.23, 1.31], [4.03, 2.91, 3.7], [3.44, 7.68, 7.68], [5.14, 6.99, 7.39], [7.94, 9.01, 2.61], [9.1, 7.28, 4.01], [8.55, 3.47, 6.04], [2.72, 5.54, 9.52], [3.33, 4.81, 7.83], [5.6, 9.16, 2.3], [6.15, 3.17, 4.91], [4.81, 5.21, 6.88]], "H": [[3.43, 3.66, 5.78], [7.42, 9.09, 5.52], [4.79, 8.87, 9.22], [5.58, 5.19, 2.11], [0.86, 5.76, 1.43], [7.9, 3.49, 4.05], [1.74, 5.04, 5.73], [0.26, 2.51, 3.75], [8.62, 5.38, 3.04], [1.94, 0.3, 5.41], [8.16, 6.72, 7.4], [2.29, 8.11, 0.17], [5.5, 0.95, 7.64], [7.84, 9.61, 9.41], [3.9, 9.25, 0.99], [2.34, 2.59, 5.11], [2.95, 7.62, 2.41], [5.14, 3.01, 8.02], [0.38, 7.54, 3.32], [9.09, 1.54, 5.4], [4.75, 0.98, 1.15], [2.65, 3.89, 7.47], [6.57, 2.75, 0.13], [5.08, 4.7, 5.87], [5.09, 8.83, 5.67], [0.21, 9.55, 6.8], [3.72, 2.62, 0.27], [2.79, 9.69, 7.6], [7.15, 2.16, 7.48], [6.39, 9.23, 8.73], [3.91, 0.8, 5.98], [0.3, 0.22, 4.07]], "N": [[8.73, 4.51, 6.99], [2.28, 0.02, 2.92], [1.54, 5.87, 5.16], [5.41, 7.82, 2.75], [0.39, 2.93, 8.32], [9.32, 2.29, 6.04], [8.94, 5.64, 3.98], [4.42, 0.14, 1.64], [5.28, 3.74, 3.94], [7.17, 8.36, 6.17], [0.18, 8.2, 9.22], [2.89, 8.86, 7.04], [0.66, 0.98, 0.21], [1.06, 6.66, 7.39], [0.35, 0.49, 7.57], [4.28, 1.43, 3.72], [8.52, 1.91, 1.66], [2.73, 7.99, 4.67], [1.52, 4.61, 3.19], [7.13, 8.91, 9.33], [7.55, 3.8, 4.97], [0.01, 5.46, 9.13], [6.82, 0.22, 2.42], [6.39, 5.97, 4.15], [3.25, 3.45, 2.43], [1.08, 2.16, 3.28], [8.23, 6.94, 0.81], [9.06, 9.16, 1.7], [0.86, 3.45, 1.02], [3.86, 5.84, 3.55], [3.3, 2.91, 5.12], [9.38, 7.51, 5.5], [8.22, 4.33, 1.04], [5.7, 2.09, 5.7], [7.83, 7.9, 3.48]]}}, "density": {"method": "It's an input.", "g_per_cm3": 2.03}, "pressure": {"method": "The static pressure at that density, in r²SCAN+rVV10 by our DFT code.", "known_error": "It was within 1.5 GPa of VASP's in 19 films. It depends on the quench, and isn't a prediction of a deposited film's stress.", "gpa": 3.1}, "thermal_conductivity": {"method": "Calculated by the harmonic theory of Allen and Feldman, in r²SCAN+rVV10 without spin, by our plane-wave PAW DFT code. That relaxed the cell's atoms again at its volume, to 0.003 eV/Å, and found its force constants by perturbation theory, at 500 eV and the k-point (¼, ¼, ¼). They were interpolated to 4×4×4 wavevectors, with the long-ranged forces of the Born charges. A mode's diffusivity sums its couplings to the others by the heat flux, and we gave that sum's delta function a Gaussian's standard deviation of 2.2 meV, which is four spacings of the lower half of the modes. The modes have Bose–Einstein statistics, and the structure is frozen at every temperature. Anharmonicity, the long free paths of sound waves, any electrons' heat and a film's interfaces are left out.", "known_error": "It failed its check, and can read far too low. For 17 films of silicon nitride, silicon and carbon at room temperature, it gave a median 0.7 of the measured value, and 0.4 to 1.0 for eight in ten. It told them apart no better than one constant does. Hydrogenated silicon came out at a third of the measured value, and a bulk diamond-like carbon at under a tenth. Three carbon films read 0.8 to 1.5 at room temperature, and 0.4 to 0.9 at 100 K.", "cautions": ["Some of these results are doubtful; see the notes after them."], "at_300_k_w_per_m_k": 1.07, "along_x_y_and_z_at_300_k_w_per_m_k": [1.06, 1.25, 0.91], "by_temperature_w_per_m_k": {"100 K": 0.348, "150 K": 0.563, "200 K": 0.761, "250 K": 0.931, "300 K": 1.07, "400 K": 1.28, "500 K": 1.42, "600 K": 1.52}, "notes_on_the_results": {"cautions": ["In this cell, halving or doubling the Gaussian changes the value at 100 K by 16%."]}}, "dielectric_response": {"method": "Perturbation theory in r²SCAN+rVV10 by our DFT code, on a shifted 2×2×2 mesh, with the ions' part from the harmonic modes at Γ. One soft mode can dominate that part in a cell.", "known_error": "These weren't checked against measurements, and defect levels in a quenched cell's gap can inflate them. In 16 cells the electronic constant was a median 7% above that of a method in VASP, and the static one 11%.", "electronic_dielectric_constant": 4.43, "static_dielectric_constant": 6.23, "mean_born_charges_e": {"B": 1.27, "H": -0.05, "N": -1.95}}, "notes_on_the_results": {"remarks": ["2 of the 6 melts ended with crystallites or stacked layers, and are left out."]}, "run_times": ["r²SCAN+rVV10 relaxation, perturbation theory with a field and Allen–Feldman sums in our DFT code (122 atoms): 457 s on 16 vCPUs (AMD EPYC)."]}